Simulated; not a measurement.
{"film": "amorphous La₂Hf₂O₇", "guest": "Cd", "method": "Plane-wave PAW DFT in our DFT code, at Γ, in fixed periodic cells with one added atom of the guest. Many starts were proposed by a learned potential, and r²SCAN found every structure here, with a cutoff of 330 eV, coarse grids and a held total spin. Energies are single points at those structures, with a free spin and the program's search for lower electronic states, in r²SCAN, r²SCAN+rVV10 and PBEsol at 570 eV, and in HSE06 and DD-PBE0 at 510 eV. (The cutoffs are smooth, and the program's warnings quote their upper ends, 10% higher.) Another method may prefer another site, spin or path than r²SCAN's. DD-PBE0 is PBE0 with 1/ε∞ of exact exchange, here 0.24. A full shell with a wide gap was tested for a magnetic state only in r²SCAN. There is no spin–orbit coupling, and no thermal or zero-point term. A cell's highest filled and lowest empty Kohn–Sham levels are given where they lie at the guest, shifted for its images, which can put them outside the gap.", "cells": "The film is modelled by 6 periodic cells, with no surface, which were chosen from 8 for a low energy and a wide gap. First the learned potential PET-MAD-S 1.6 quenched them from the melt at a median rate of about 80 K/ps, with springs to keep hot anions from pairing. r²SCAN, in an earlier build of our DFT code, then aged each by keeping whichever of over 100 local disturbances lowered it, and r²SCAN+rVV10 relaxed it to zero stress. This record uses 2 of them.", "check_against_measurements": "We found no measured energy of solution or charge level to check these against. Ten ions' bonds in silica, two silicate glasses and As₂Se₃ were a mean of 3.7% from those in X-ray absorption, and mostly too long, which missed our mark of 3%. The measured ions have compensating charges nearby, which these lack, and six are in a glass of another composition.", "known_errors": "Cells scatter by a median 0.14 eV, and in 10 trials another seed's first search moved the stablest energy by a mean of 0.15 eV (each about 6% of a typical one), and at worst by 0.65 eV. In cells four times as large, 9 energies at charge +1 moved by a mean of 0.02 eV (about 1%), 16 at +2 by 0.10 eV (2%), and 10 at higher charges by 0.25 eV (5%), and at worst by 0.53 eV. About a tenth of charged sites have a potential that is centred away from the guest, and can be further off. VASP's r²SCAN, at the same structures, differed from 21 energies of solution by a mean of 0.04 eV (1.5%). A search twice as hard found a site over 0.1 eV lower for 16 of 81 charges, and ended that much higher for 3. Real films have rarer and deeper sites, and other defects, than a few small cells do, and their density may differ.", "film_alone": {"atoms_in_a_cell": {"Hf": 20, "La": 20, "O": 70}, "density_g_per_cm3": 7.73, "r²SCAN_permittivity_at_Γ_as_a_median_of_three_cells": {"static": 21.91, "optical": 4.13}, "gap_at_Γ_eV": {"r²SCAN": 4.1, "r²SCAN+rVV10": 4.03, "PBEsol": 3.6, "HSE06": 5.19, "DD-PBE0": 5.84}}, "definitions": "An energy of solution is that of moving one atom from its own crystal (hcp Cd, relaxed in each semilocal method on a dense mesh), or from the vacuum, to the lowest site found in a cell. Any electrons go to or from the middle of that method's gap. A real contact sets another Fermi level, and each eV higher adds the charge × 1 eV, so a negative energy needn't mean that the metal dissolves. A charge is the whole cell's, and needn't be the guest's oxidation state. Its images are corrected by Kumagai and Oba's scheme. Charges from 0 to +2 were tried. A learned potential relaxed over 100 starts in a cell, in its voids and its bonds, and at each charge r²SCAN relaxed the lowest few and some others. In cell 1 r²SCAN also started from low sites found there for Pb, Cr and Mg. In cell 2 r²SCAN also started from low sites found there for Au, Ca and W. The guest replaces no atom, so a slow reaction with the film could end lower. A charge has values only if r²SCAN leaves no loose electron, hole or spin in the film in at least half of the cells, though the film's own bonds may take up or give a pair of electrons. A level under 0 or over the gap lies in a band. Two of the film's atoms count as bonded up to 0.33 Å over their covalent radii's sum, unless both are Si, Ge, B or P and they share two or more N, O or C neighbours. A bond is listed as broken or made only if their distance also changes by over 0.5 Å, and a metal's contacts with metals, Si or Ge aren't listed.", "stablest_charge_at_mid-gap": {"r²SCAN": "+2", "r²SCAN+rVV10": "+2", "PBEsol": "+2", "HSE06": "+2", "DD-PBE0": "+2"}, "its_mean_energy_of_solution_eV": {"from_its_crystal": {"r²SCAN": 0.75, "r²SCAN+rVV10": 0.48, "PBEsol": 0.72}, "from_the_free_atom": {"r²SCAN": -0.32, "r²SCAN+rVV10": -0.85, "PBEsol": -0.47, "HSE06": -0.27, "DD-PBE0": -0.3}}, "mean_charge_levels_over_the_valence_edge_eV": {"r²SCAN": {"+2/0": 2.61}, "r²SCAN+rVV10": {"+2/0": 2.59}, "PBEsol": {"+2/0": 2.31}, "HSE06": {"+2/0": 3.4}, "DD-PBE0": {"+2/0": 3.72}}, "methods_agree_on": {"the_stablest_charge": true, "the_sign_from_its_crystal": true, "the_sign_from_the_free_atom": true}, "by_charge": {"0": {"mean_from_its_crystal_eV": {"r²SCAN": 1.86, "r²SCAN+rVV10": 1.62, "PBEsol": 1.75}, "mean_from_the_free_atom_eV": {"r²SCAN": 0.79, "r²SCAN+rVV10": 0.29, "PBEsol": 0.55, "HSE06": 1.33, "DD-PBE0": 1.31}, "r²SCAN_lowest_sites": {"cell 1": {"from_its_crystal_eV": 1.65, "film's_bonds_changed": {"broken": {"La–O": 3}, "made": {"La–O": 2}}, "neighbours_Å": "O 2.30, O 2.40, La 3.21, La 3.21", "guest's_Bader_charge_e": 0.07, "cell's_moment_μB": 0, "highest_filled_level": {"over_the_film's_valence_edge_eV": 1.39, "share_on_the_guest": 0.48}, "atoms_within_3.6_Å_of_the_guest_xyz": "O 1.04 -2.01 0.42; O -0.04 0.19 2.39; O -2.88 -0.95 0.10; La 2.84 1.46 0.30; La -0.89 2.80 -1.31; La -0.22 -2.86 -1.54; O -1.55 -1.13 -2.66; La -2.36 -0.19 2.31; La 1.19 -1.80 2.77; O 3.15 -0.55 1.49; O 3.27 -0.58 -1.32"}, "cell 2": {"from_its_crystal_eV": 2.07, "film's_bonds_changed": {"broken": {"Hf–O": 1, "La–O": 16}, "made": {"Hf–O": 1, "La–O": 12}}, "neighbours_Å": "O 2.34, O 2.51, Hf 2.99, La 3.34, La 3.46", "guest's_Bader_charge_e": 0.13, "cell's_moment_μB": 0, "highest_filled_level": {"over_the_film's_valence_edge_eV": 1.59, "share_on_the_guest": 0.41}, "atoms_within_3.6_Å_of_the_guest_xyz": "O -1.91 -1.25 -0.50; O 0.98 1.13 -2.02; O 2.67 -0.92 -0.63; Hf 1.04 -1.18 2.54; O -0.94 -1.84 2.27; O -2.30 1.84 -1.13; Hf -2.73 -1.08 1.42; O 1.26 -2.89 1.09; La -1.14 3.08 0.61; Hf -0.93 1.88 -2.63; O 1.85 0.63 2.78; O -2.53 0.88 2.13; La 2.81 1.74 1.03; Hf 2.38 -0.27 -2.51; O -1.39 -0.04 -3.27; O 1.31 -2.11 -2.56"}}}, "+1": {"mean_from_its_crystal_eV": {"r²SCAN": 1.47, "r²SCAN+rVV10": 1.21, "PBEsol": 1.54}, "mean_from_the_free_atom_eV": {"r²SCAN": 0.4, "r²SCAN+rVV10": -0.12, "PBEsol": 0.34, "HSE06": 0.76, "DD-PBE0": 0.73}, "r²SCAN_lowest_sites": {"cell 1": {"from_its_crystal_eV": 1.32, "charge_correction_in_that_eV": 0.05, "film's_bonds_changed": {"broken": {"Hf–O": 1, "La–O": 8}, "made": {"Hf–O": 1, "La–O": 6}}, "neighbours_Å": "O 2.29, O 2.44, O 2.46, O 2.48, La 3.30", "guest's_Bader_charge_e": 0.71, "cell's_moment_μB": 1.0, "guest's_Hirshfeld_moment_μB": 0.42, "highest_filled_level": {"over_the_film's_valence_edge_eV": 1.92, "share_on_the_guest": 0.43}, "lowest_empty_level": {"over_the_film's_valence_edge_eV": 3.07, "share_on_the_guest": 0.4}, "atoms_within_3.6_Å_of_the_guest_xyz": "O 0.50 1.99 -1.01; O -1.84 0.15 -1.59; O -1.76 1.43 0.95; O 1.13 0.67 2.10; O -2.02 -1.73 0.79; O 2.82 0.22 -0.38; Hf -2.99 -0.14 -0.04; Hf 2.81 -0.29 1.60; La 0.66 2.91 1.33; La 0.65 -3.03 -1.12; Hf 2.47 1.90 -1.52; La -0.86 1.59 -3.06"}, "cell 2": {"from_its_crystal_eV": 1.62, "charge_correction_in_that_eV": 0.01, "film's_bonds_changed": {"broken": {"Hf–O": 2, "La–O": 17}, "made": {"Hf–O": 1, "La–O": 17}}, "neighbours_Å": "O 2.21, O 2.21, O 2.33, O 2.69, La 3.38", "guest's_Bader_charge_e": 0.7, "cell's_moment_μB": 1.0, "guest's_Hirshfeld_moment_μB": 0.31, "highest_filled_level": {"over_the_film's_valence_edge_eV": 2.37, "share_on_the_guest": 0.32}, "lowest_empty_level": {"over_the_film's_valence_edge_eV": 3.25, "share_on_the_guest": 0.29}, "atoms_within_3.6_Å_of_the_guest_xyz": "O 0.65 0.85 1.93; O -2.11 -0.64 -0.05; O 0.91 1.57 -1.46; O 2.61 -0.54 -0.28; Hf 0.90 -1.03 2.70; Hf 2.30 0.16 -2.16; O -1.08 -1.59 2.54; Hf 1.81 -2.64 -0.49; O 1.36 -1.79 -2.34; O -1.35 0.45 -2.95; O 1.44 -2.61 1.53; La -1.09 -2.00 -2.49; Hf -0.92 2.35 -2.26; O -2.36 2.32 -0.81; Hf -2.86 -0.57 1.85; O -0.18 -3.41 -0.73"}}}, "+2": {"mean_from_its_crystal_eV": {"r²SCAN": 0.75, "r²SCAN+rVV10": 0.48, "PBEsol": 0.72}, "mean_from_the_free_atom_eV": {"r²SCAN": -0.32, "r²SCAN+rVV10": -0.85, "PBEsol": -0.47, "HSE06": -0.27, "DD-PBE0": -0.3}, "r²SCAN_lowest_sites": {"cell 1": {"from_its_crystal_eV": 0.81, "charge_correction_in_that_eV": 0.23, "film's_bonds_changed": {"broken": {"Hf–O": 1, "La–O": 9}, "made": {"Hf–O": 1, "La–O": 7}}, "neighbours_Å": "O 2.15, O 2.23, O 2.30, O 2.31, O 2.38", "guest's_Bader_charge_e": 1.22, "cell's_moment_μB": 0, "atoms_within_3.6_Å_of_the_guest_xyz": "O 1.28 -1.69 0.36; O 0.57 1.86 -1.09; O -1.66 -0.12 -1.59; O -1.75 1.24 0.85; O 1.24 0.60 1.95; O -1.98 -1.97 0.65; Hf -2.95 -0.35 -0.11; O 3.04 0.09 -0.58; Hf 2.75 -0.59 1.34; La 0.76 2.82 1.29; La 0.28 -3.04 -1.17; Hf 2.54 1.77 -1.62; La -0.82 1.44 -3.13"}, "cell 2": {"charge_correction_in_that_eV": 0.24, "film's_bonds_changed": {"broken": {"Hf–O": 1, "La–O": 7}, "made": {"Hf–O": 3, "La–O": 8}}, "neighbours_Å": "O 2.17, O 2.20, O 2.25, O 2.34, O 2.44", "guest's_Bader_charge_e": 1.23, "cell's_moment_μB": 0, "atoms_within_3.6_Å_of_the_guest_xyz": "O -1.82 -0.46 -1.09; O 1.16 1.78 -0.57; O 1.16 -1.72 -0.86; O -0.26 -1.77 1.50; O -0.71 1.30 1.95; La -2.88 0.40 1.05; La 2.38 -0.09 -2.05; O -2.17 2.14 -0.75; Hf 0.58 -3.20 0.38; La 0.61 -0.24 3.24; O 0.50 0.72 -3.32"}}}}, "doubts": ["Some of these results are doubtful; see the notes after them."], "notes_on_the_results": {"doubts": ["At charge +2 in cell 2, the film ends 0.08 eV lower in r²SCAN once the guest is taken out again, and that gain isn't counted."]}, "run_times": ["the guest's starting places, by geometry alone, 2 runs: 10 to 11 s each on 4 vCPUs (AMD EPYC 9755).", "relaxations with a learned potential, and not DFT, 12 runs (111 atoms): 5 to 15 s each on one shared H100.", "relaxations at each charge, in r²SCAN at the searches' cutoff, in our DFT code, 2 runs (111 atoms): 76 to 99 s each on one H100.", "relaxations at each charge, in r²SCAN at the searches' cutoff, in our DFT code, 8 runs (111 atoms): 329 to 1,007 s each on 4 vCPUs (AMD EPYC 9755).", "single points in r²SCAN, then r²SCAN+rVV10, then PBEsol, with the search for lower states, in our DFT code, 8 runs (110 to 111 atoms): 268 to 620 s each on 8 vCPUs (AMD EPYC 9755, Intel Xeon).", "single points in HSE06, then DD-PBE0, with the search for lower states, in our DFT code, 8 runs (110 to 111 atoms): 18 to 56 s each on one H100.", "relaxations of the film with the guest taken out, in r²SCAN at the searches' cutoff, in our DFT code, 3 runs (110 atoms): 497 to 862 s each on 4 vCPUs (AMD EPYC 9755).", "single points in r²SCAN, with the search for lower states, in our DFT code, 3 runs (110 atoms): 384 to 476 s each on 8 vCPUs (AMD EPYC 9755).", "the free atom in r²SCAN, in our DFT code (1 atoms): 21 s on 8 vCPUs (AMD EPYC).", "the free atom in r²SCAN+rVV10, in our DFT code (1 atoms): 33 s on 8 vCPUs (AMD EPYC).", "the free atom in PBEsol, in our DFT code (1 atoms): 8 s on 8 vCPUs (AMD EPYC).", "the free atom in HSE06, in our DFT code (1 atoms): 29 s on 8 vCPUs (AMD EPYC).", "the free atom in DD-PBE0, in our DFT code (1 atoms): 35 s on 8 vCPUs (AMD EPYC).", "the guest's own crystal, relaxed in r²SCAN, in our DFT code (2 atoms): 21 s on 8 vCPUs (AMD EPYC).", "the guest's own crystal, relaxed in r²SCAN+rVV10, in our DFT code (2 atoms): 26 s on 8 vCPUs (AMD EPYC).", "the guest's own crystal, relaxed in PBEsol, in our DFT code (2 atoms): 16 s on 8 vCPUs (AMD EPYC)."]}